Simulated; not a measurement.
{"formula": "RbOs2O6", "space_group": "Fd-3m", "property": "relaxed structure and ground state", "method": {"name": "vdW-DF3-opt2", "program": "VASP 6.6.1", "in_general": "The crystal is relaxed with density functional theory in VASP, a plane-wave PAW code, using vdW-DF3-opt2, a nonlocal van der Waals functional, with spin. DFT starts from a learned potential's guess (PET-MAD or PET-OMat) where that lies near the starting structure, and from the starting structure too where the guess goes far. A few collinear magnetic orders are tried wherever a moment survives, and the relaxation keeps the starting symmetry unless such an order lowers it. All this is at 0 K, for perfectly ordered crystals, without zero-point energy, spin–orbit coupling or a Hubbard U. VASP gives the energies, forces and stresses, and our own optimiser moves the atoms and the cell, with the stress corrected for the finite cutoff."}, "structure": {"origin_choice": 2, "cell": {"a": 10.145}, "sites": [["Rb", "8a", 0.125, 0.125, 0.125], ["Os", "16d", 0.5, 0.5, 0.5], ["O", "48f", 0.4344, 0.125, 0.125]], "relaxed_in": "vdW-DF3-opt2", "starting_structure": "a measured one from the Crystallography Open Database", "before_relaxation": {"space_group": "Fd-3m", "origin_choice": 2, "cell": {"a": 10.114}, "sites": [["Rb", "8a", 0.125, 0.125, 0.125], ["Os", "16d", 0.5, 0.5, 0.5], ["O", "48f", 0.4332, 0.125, 0.125]]}}, "values": {"volume_Å3_per_atom": 14.5, "density_g_per_cm3": 7.15, "formation_energy_eV_per_atom": -1.372, "band_gap_eV": 0.0, "magnetic_order": "none"}, "measured": ["Measured at 300 K: a = 10.114 Å (Galati et al., Journal of Materials Chemistry, 2006; COD 7202515). The relaxed volume is 0.9% larger. In the measured cell, the relaxed fractional coordinates put every atom within 0.02 Å of its measured place."], "notes_on_the_results": {"notes": ["Relaxed RbOs₂O₆: space group Fd-3m, 18 atoms in the primitive cell, 14.50 Å³ per atom, 7.15 g/cm³", "Neighbours: Rb has 18 O (6 at 3.14 and 12 at 3.64 Å). Os has 6 O at 1.91 Å [OsO₆ octahedron]. O has 2 Os at 1.91 Å (139° apart) and 3 Rb (1 at 3.14 and 2 at 3.64 Å). The shortest Os–Os distance is 3.59 Å.", "Formation energy: −1.372 eV per atom, from bcc Rb (space group Im-3m), hcp Os (space group P6_3/mmc) and O₂ molecules.", "Magnetism: no moments. No lower state came from starting with parallel or opposed spins.", "Band gap (vdW-DF3-opt2): none, so it is a metal. The density of states at the Fermi level, averaged over about 0.1 eV, is 0.32 per eV per atom."]}, "run_times": {"this_calculation": ["VASP, vdW-DF3-opt2 single point, 7 runs: from 33 s (18 atoms, 4×4×4 k-mesh, light settings) to 4.3 min (36 atoms, 32 k-points, spin-polarised, light settings) on 32 vCPUs, summing to 17 min.", "The learned potential PET-OMat, finite-difference Hessian to precondition DFT's relaxation (18 atoms): 10 s on 4 vCPUs (AMD EPYC).", "VASP, vdW-DF3-opt2 relaxation (18 atoms, 5×5×5 k-mesh, 3 steps): 3.0 min on 32 vCPUs (AMD EPYC).", "VASP, vdW-DF3-opt2 single point with band energies (18 atoms, 6×6×6 k-mesh, bands at 32 k-points): 3.1 min on 32 vCPUs (AMD EPYC).", "Together these used 12 vCPU-hours."]}}